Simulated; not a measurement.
{"formula": "Cu2ZnSnS4", "space_group": "I-42m", "property": "surface energy and band edges", "of": {"face": "(1 0 1)", "termination": "half a plane of Zn, with S at 0.53 Å beneath it as cut"}, "method": {"name": "r²SCAN on a slab, with HSE06 for the band edges that are marked so", "program": "dft", "known_error": "In our tests on ten faces, ionisation energies were on average 0.4 eV off in HSE06 and 0.8 in r²SCAN, and up to 1.1 and 1.7 too low (MgO), and seven faces' affinities 0.3 and 0.4 eV off on average, and up to 0.9 and 1.2; the surface energy is untested."}, "notes": ["The cut leaves half of one plane on each side, and a face that ends in a whole plane can have very different values.", "The cut breaks 6.1 Cu–S (2.30 Å) and 6.1 Zn–S (2.35 Å) bonds per nm², for the two new faces together.", "The slab is bare and stoichiometric. A learned potential (PET-OMat) chose its cut and starting positions, from which r²SCAN relaxed it, with its middle held. A reconstruction may have been missed.", "The remaining notes are on the crystal's structure and ground state.", "The ground state's two gaps alone don't show whether spin–orbit coupling has inverted the bands.", "r²SCAN puts Cu's and Ag's filled d levels too high, so such a compound's gap is typically 0.6 to 1.1 eV too narrow, and can close."], "caution": "Some of these results are doubtful; see the notes after them.", "structure": {"cell": {"a": 5.404, "c": 10.855}, "sites": [["Cu", "4d", 0, 0.5, 0.25], ["Zn", "2a", 0, 0, 0], ["Sn", "2b", 0, 0, 0.5], ["S", "8i", 0.2424, 0.2424, 0.1328]], "relaxed_in": "r²SCAN", "starting_structure": "a calculated one from the Materials Project", "slab": {"atoms": 80, "thickness_A": 24.2, "surface_cell": {"a": 5.4, "b": 12.13, "gamma": 90.0}}}, "values": {"surface_energy_J_per_m2": 0.7, "ionisation_energy_eV": 5.09, "electron_affinity_eV": 4.75, "ionisation_energy_hse06_eV": 5.7, "electron_affinity_hse06_eV": 4.54, "gap_at_face_eV": 0.33, "tensile_surface_stress_averaged_over_directions_N_per_m": -0.4, "outer_atoms_move_out_from_slab_middle_A": {"Zn": -1.11}}, "measured": ["Measured on Cu2ZnSnS4 (I-4): ionisation energy 5.28 eV (single crystal, XPS)."], "ground_state": {"method": "r²SCAN", "program": "dft", "energy_above_hull_meV_per_atom": 5, "magnetic_order": "none"}, "notes_on_the_results": {"notes": ["Relaxing moves Zn atoms by up to 1.1 Å, so the values are of a face that has rearranged, and may no longer end as it was cut.", "The values leave out spin–orbit coupling, which takes the crystal's gap from 0.33 to 0.32 eV, and can move both band edges. If it inverts the bands, the real face may have states that cross the gap.", "Another cut of this face gives 0.64 J/m², as the mean of its two sides."]}, "run_times": {"this_property": ["The learned potential PET-OMat, first guess at the structure, which DFT may not use (8 atoms): 8 s on 4 vCPUs (Intel Xeon).", "The learned potential PET-OMat, screening and relaxations of candidate slabs, 4 runs (at most 128 atoms): from 41 s (1 face) to 5.7 min (13 faces) on 16 vCPUs, summing to 8.7 min.", "r²SCAN relaxation in a fixed cell, 9 runs (cell with vacuum): from 18 s (24 atoms, 25 k-points, 5 steps) to 2.8 min (80 atoms, 12 k-points, 6 steps) on 16 vCPUs (AMD EPYC), summing to 9.2 min.", "r²SCAN single point, 10 runs: from 14 s (8 atoms, 252 k-points) to 2.3 min (8 atoms, 1,512 k-points) on 4 vCPUs (AMD EPYC), summing to 7.6 min.", "r²SCAN single point, 16 runs: from 18 s (48 atoms, 6 k-points, cell with vacuum) to 5.3 min (80 atoms, 54 k-points, cell with vacuum) on 16 vCPUs, summing to 23 min.", "r²SCAN single point with band energies, 3 runs (cell with vacuum): from 37 s (32 atoms, 36 k-points, bands at 28 k-points) to 3.2 min (80 atoms, 18 k-points, bands at 18 k-points) on 16 vCPUs (AMD EPYC), summing to 6.8 min.", "r²SCAN single point with band energies, 2 runs (8 atoms, bands at 1 k-point): 7 s (5×5×5 k-mesh) and 7 s (147 k-points) on 4 vCPUs (AMD EPYC).", "HSE06 single point with band energies (8 atoms, 5×5×5 k-mesh, bands at 1 k-point): 29 s on 16 vCPUs (AMD EPYC).", "HSE06 single point, 4 runs (cell with vacuum): from 3.0 min (24 atoms, 9 k-points) to 1.8 h (48 atoms, 6 k-points) on 16 vCPUs (AMD EPYC), summing to 2.5 h.", "Together these used 54 vCPU-hours.", "These runs were for 5 cuts of its faces together."]}}